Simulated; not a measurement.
{"material": "CuPd(110) on Mo-ended Mo₂B(001) (CuAl₂ structure)", "family": "metal films on borides", "design": {"metal": "CuPd(110)", "substrate": "Mo2B(001):Mo"}, "interface": "CuPd(110) on Mo-ended Mo₂B(001) (CuAl₂ structure)", "metal_structure": "caesium chloride", "model": "A clean film on a clean face, at 0 K. It is strained to a common cell with at least six of its atoms to a layer, and never to a smaller one or a multiple of that, even where the two lattices match, so it usually meets the face at many different sites. The work of adhesion is the work to part them, or twice the metal's surface energy if that is less. The contact angle follows from it by the Young–Dupré equation.", "method": "r²SCAN+rVV10 with PAW at 450 eV, in the DFT code. The learned potential PET-MAD searched for the face's reconstruction and the film's placing, and DFT relaxed the lowest that it found, with the ceramic's lower half held and the film's outer layers rigid. There is no dipole correction. Each material's crystal and surface energy, and an insulator's band edges, were calculated once beforehand, and aren't among this design's timed runs.", "check_against_measurements": {"summary": "The work of adhesion was compared with published wetting, mostly read at second hand (Samsonov 1973, Passerone 2006 and 2007, and others). Nearly all is of liquid drops, whose works were divided by 0.78, the median ratio of the liquids' measured tensions to the calculated surface energies. On 18 pairs, changes were 1.21 J/m² off, against 1.36 for predicting none. All 18 were calculated to wet fully, though 13 were measured at over 90°, perhaps on oxidised faces. Each value is then twice the metal's surface energy, whatever the substrate. With one disputed pair, Cu on TiB₂, the method is no better than predicting no change. The height is unchecked. Those pairs are all on TiB₂, ZrB₂ and HfB₂, so the other borides are unchecked, as are films of Sb, Bi and compounds.", "properties": {"work of adhesion": {"bar": "missed, with an error in a change of 1.21 J/m² where at most 0.45 was allowed, and 55% of signs right where 80% were needed", "least_change_taken_as_resolved": "1.3 J/m²"}}}, "known_limit": "The work to part is the strained film's, while the metal's surface energy is the unstrained one. The contact angle, the cap on the work of adhesion and any interface energy therefore mix the two, and may be biased where the strain changes the film's area by over 5%, as it does in this cell. The size of that bias wasn't calculated.", "warnings": ["This face's ending names its highest atoms, or an ionic crystal's highest cation, which needn't make up its whole outer plane.", "The film is perfectly ordered, and none of its elements is let gather at a face. Its contact angle is only formal."], "work_of_adhesion_J_per_m2": 3.9, "work_to_part_J_per_m2": 4.49, "work_to_part_before_sides_relax_J_per_m2": 4.72, "work_to_part_by_PET_MAD_J_per_m2": 3.75, "given_back_as_sides_relax_J_per_m2": {"film": 0.1, "ceramic": 0.13}, "contact_angle_degrees": 0, "metal_surface_energy_J_per_m2": 1.95, "ceramic_surface_energy_mean_of_both_faces_J_per_m2": 3.36, "first_layer_above_highest_ceramic_atom_angstrom": 2.23, "first_layer_to_nearest_ceramic_atom": {"Cu–Mo": {"least_angstrom": 2.59, "mean_angstrom": 2.62, "film_atoms": 8, "film_atoms_near_the_least": 8, "near_means_within_angstrom": 0.35}, "Cu–B": {"least_angstrom": 3.44, "mean_angstrom": 3.67, "film_atoms": 8, "film_atoms_near_the_least": 4, "near_means_within_angstrom": 0.35}, "Pd–Mo": {"least_angstrom": 2.54, "mean_angstrom": 2.58, "film_atoms": 8, "film_atoms_near_the_least": 8, "near_means_within_angstrom": 0.35}, "Pd–B": {"least_angstrom": 3.66, "mean_angstrom": 3.81, "film_atoms": 8, "film_atoms_near_the_least": 8, "near_means_within_angstrom": 0.35}}, "in_the_top_angstrom_of_a_cell_of_the_bare_face": "4 Mo and 1 B", "area_angstrom2": 91.7, "film_principal_strains": [-0.0112, -0.0677], "angle_as_laid_between_film_shortest_in_plane_bond_and_face_shortest_repeat_degrees": 33.7, "k_mesh": [5, 2, 1], "crystals": ["Mo₂B is indexed in I4/mcm, with a = 5.530 Å, c = 4.740 Å, as DFT relaxed it. It started from the Crystallography Open Database's entry 1511240, which PET-MAD relaxed first.", "CuPd is indexed in Pm-3m, with a = 2.966 Å, as DFT relaxed it. It started from the Crystallography Open Database's entry 9008813, which PET-MAD relaxed first."], "structure_relaxed_by_PET_MAD": {"cell_angstrom": [[5.53, 0.0, 0.0], [0.0, 16.59, 0.0], [0.0, 0.0, 27.616]], "elements": ["Mo", "Mo", "Mo", "Mo", "Mo", "Mo", "Mo", "Mo", "Mo", "Mo", "Mo", "Mo", "B", "B", "B", "B", "B", "B", "Mo", "Mo", "Mo", "Mo", "Mo", "Mo", "Mo", "Mo", "Mo", "Mo", "Mo", "Mo", "B", "B", "B", "B", "B", "B", "Mo", "Mo", "Mo", "Mo", "Mo", "Mo", "Mo", "Mo", "Mo", "Mo", "Mo", "Mo", "B", "B", "B", "B", "B", "B", "Mo", "Mo", "Mo", "Mo", "Mo", "Mo", "Mo", "Mo", "Mo", "Mo", "Mo", "Mo", "B", "B", "B", "B", "B", "B", "Pd", "Pd", "Pd", "Pd", "Pd", "Pd", "Pd", "Pd", "Cu", "Cu", "Cu", "Cu", "Cu", "Cu", "Cu", "Cu", "Pd", "Pd", "Pd", "Pd", "Pd", "Pd", "Pd", "Pd", "Cu", "Cu", "Cu", "Cu", "Cu", "Cu", "Cu", "Cu", "Pd", "Pd", "Pd", "Pd", "Pd", "Pd", "Pd", "Pd", "Cu", "Cu", "Cu", "Cu", "Cu", "Cu", "Cu", "Cu", "Pd", "Pd", "Pd", "Pd", "Pd", "Pd", "Pd", "Pd", "Cu", "Cu", "Cu", "Cu", "Cu", "Cu", "Cu", "Cu"], "positions_angstrom": [[3.598, 15.718, 13.272], [3.873, 4.503, 13.338], [3.793, 10.016, 13.319], [0.789, 14.699, 13.281], [1.039, 3.794, 13.317], [1.101, 9.313, 13.327], [1.729, 12.09, 13.319], [1.67, 1.019, 13.326], [1.967, 6.397, 13.279], [4.428, 12.806, 13.338], [4.503, 1.725, 13.316], [4.705, 7.425, 13.273], [2.709, 13.863, 12.189], [2.773, 2.763, 12.213], [2.811, 8.258, 12.159], [5.487, -0.033, 12.154], [5.584, 5.566, 12.184], [5.524, 11.059, 12.219], [0.908, 12.881, 10.959], [0.933, 1.828, 10.97], [0.983, 7.352, 10.963], [3.693, 12.002, 10.972], [3.672, 0.944, 10.952], [3.753, 6.468, 10.96], [4.543, 14.763, 10.96], [4.605, 3.707, 10.97], [4.624, 9.242, 10.955], [1.782, 15.644, 10.965], [1.859, 4.585, 10.959], [1.833, 10.121, 10.971], [2.745, 13.819, 9.743], [2.768, 2.767, 9.731], [2.787, 8.299, 9.757], [-0.019, 0.003, 9.759], [0.023, 5.524, 9.744], [-0.0, 11.062, 9.728], [3.703, 15.653, 8.545], [3.703, 4.593, 8.545], [3.703, 10.123, 8.545], [0.938, 14.763, 8.545], [0.938, 3.702, 8.545], [0.938, 9.233, 8.545], [1.828, 11.998, 8.545], [1.828, 0.938, 8.545], [1.828, 6.468, 8.545], [4.593, 12.888, 8.545], [4.593, 1.828, 8.545], [4.593, 7.358, 8.545], [0.0, 16.59, 7.391], [0.0, 5.53, 7.391], [0.0, 11.06, 7.391], [2.765, 13.825, 7.383], [2.765, 2.765, 7.383], [2.765, 8.295, 7.383], [0.929, 12.898, 6.202], [0.929, 1.838, 6.202], [0.929, 7.368, 6.202], [3.692, 11.989, 6.202], [3.692, 0.929, 6.202], [3.692, 6.459, 6.202], [4.601, 14.752, 6.202], [4.601, 3.692, 6.202], [4.601, 9.222, 6.202], [1.838, 15.661, 6.202], [1.838, 4.601, 6.202], [1.838, 10.131, 6.202], [2.765, 13.825, 5.5], [2.765, 2.765, 5.5], [2.765, 8.295, 5.5], [0.0, 16.59, 5.506], [0.0, 5.53, 5.506], [0.0, 11.06, 5.506], [7.097, 15.312, 15.656], [6.919, 10.882, 15.627], [6.74, 7.018, 15.654], [6.921, 19.178, 15.627], [4.33, 15.018, 15.641], [4.172, 11.163, 15.646], [3.978, 6.721, 15.637], [4.138, 19.457, 15.648], [5.501, 17.204, 15.493], [5.808, 13.081, 15.534], [5.27, 8.959, 15.525], [5.568, 4.827, 15.522], [8.566, 17.252, 15.519], [8.271, 13.122, 15.524], [8.337, 8.908, 15.502], [8.029, 4.786, 15.531], [6.958, 17.294, 17.767], [6.959, 13.181, 17.818], [6.885, 8.999, 17.769], [6.884, 4.887, 17.817], [4.193, 17.32, 17.807], [4.195, 13.152, 17.78], [4.121, 9.024, 17.813], [4.118, 4.857, 17.778], [5.577, 15.246, 17.853], [5.558, 11.094, 17.836], [5.465, 6.947, 17.853], [5.554, 19.391, 17.838], [8.377, 15.243, 17.855], [8.29, 11.096, 17.838], [8.265, 6.95, 17.85], [8.282, 19.39, 17.837], [6.924, 15.108, 20.019], [6.924, 10.96, 20.019], [6.924, 6.813, 20.019], [6.924, 19.256, 20.019], [4.158, 15.108, 20.019], [4.158, 10.96, 20.019], [4.158, 6.813, 20.019], [4.158, 19.256, 20.019], [5.541, 17.182, 20.019], [5.541, 13.034, 20.019], [5.541, 8.887, 20.019], [5.541, 4.739, 20.019], [8.306, 17.182, 20.019], [8.306, 13.034, 20.019], [8.306, 8.887, 20.019], [8.306, 4.739, 20.019], [6.924, 17.182, 22.116], [6.924, 13.034, 22.116], [6.924, 8.887, 22.116], [6.924, 4.739, 22.116], [4.158, 17.182, 22.116], [4.158, 13.034, 22.116], [4.158, 8.887, 22.116], [4.158, 4.739, 22.116], [5.541, 15.108, 22.116], [5.541, 10.96, 22.116], [5.541, 6.813, 22.116], [5.541, 19.256, 22.116], [8.306, 15.108, 22.116], [8.306, 10.96, 22.116], [8.306, 6.813, 22.116], [8.306, 19.256, 22.116]]}, "structure_relaxed_by_DFT": {"cell_angstrom": [[5.53, 0.0, 0.0], [0.0, 16.59, 0.0], [0.0, 0.0, 27.616]], "elements": ["Mo", "Mo", "Mo", "Mo", "Mo", "Mo", "Mo", "Mo", "Mo", "Mo", "Mo", "Mo", "B", "B", "B", "B", "B", "B", "Mo", "Mo", "Mo", "Mo", "Mo", "Mo", "Mo", "Mo", "Mo", "Mo", "Mo", "Mo", "B", "B", "B", "B", "B", "B", "Mo", "Mo", "Mo", "Mo", "Mo", "Mo", "Mo", "Mo", "Mo", "Mo", "Mo", "Mo", "B", "B", "B", "B", "B", "B", "Mo", "Mo", "Mo", "Mo", "Mo", "Mo", "Mo", "Mo", "Mo", "Mo", "Mo", "Mo", "B", "B", "B", "B", "B", "B", "Pd", "Pd", "Pd", "Pd", "Pd", "Pd", "Pd", "Pd", "Cu", "Cu", "Cu", "Cu", "Cu", "Cu", "Cu", "Cu", "Pd", "Pd", "Pd", "Pd", "Pd", "Pd", "Pd", "Pd", "Cu", "Cu", "Cu", "Cu", "Cu", "Cu", "Cu", "Cu", "Pd", "Pd", "Pd", "Pd", "Pd", "Pd", "Pd", "Pd", "Cu", "Cu", "Cu", "Cu", "Cu", "Cu", "Cu", "Cu", "Pd", "Pd", "Pd", "Pd", "Pd", "Pd", "Pd", "Pd", "Cu", "Cu", "Cu", "Cu", "Cu", "Cu", "Cu", "Cu"], "positions_angstrom": [[3.578, 15.736, 13.245], [3.839, 4.576, 13.293], [3.764, 10.057, 13.267], [0.804, 14.684, 13.247], [1.007, 3.772, 13.273], [1.07, 9.238, 13.288], [1.761, 12.064, 13.274], [1.7, 0.942, 13.285], [1.954, 6.382, 13.244], [4.46, 12.873, 13.292], [4.533, 1.764, 13.266], [4.728, 7.443, 13.245], [2.712, 13.856, 12.1], [2.765, 2.764, 12.174], [2.82, 8.26, 12.092], [5.478, -0.03, 12.086], [5.583, 5.56, 12.098], [5.531, 11.058, 12.178], [0.902, 12.878, 10.915], [0.938, 1.826, 10.936], [0.982, 7.353, 10.916], [3.701, 12.0, 10.939], [3.667, 0.947, 10.913], [3.749, 6.468, 10.916], [4.548, 14.764, 10.915], [4.596, 3.706, 10.939], [4.629, 9.243, 10.914], [1.784, 15.648, 10.916], [1.864, 4.585, 10.914], [1.828, 10.12, 10.936], [2.742, 13.816, 9.772], [2.766, 2.766, 9.738], [2.788, 8.303, 9.776], [-0.022, 0.008, 9.777], [0.023, 5.521, 9.77], [-0.0, 11.061, 9.736], [3.703, 15.653, 8.545], [3.703, 4.593, 8.545], [3.703, 10.123, 8.545], [0.938, 14.763, 8.545], [0.938, 3.702, 8.545], [0.938, 9.233, 8.545], [1.828, 11.998, 8.545], [1.828, 0.938, 8.545], [1.828, 6.468, 8.545], [4.593, 12.888, 8.545], [4.593, 1.828, 8.545], [4.593, 7.358, 8.545], [0.0, 16.59, 7.391], [0.0, 5.53, 7.391], [0.0, 11.06, 7.391], [2.765, 13.825, 7.383], [2.765, 2.765, 7.383], [2.765, 8.295, 7.383], [0.929, 12.898, 6.202], [0.929, 1.838, 6.202], [0.929, 7.368, 6.202], [3.692, 11.989, 6.202], [3.692, 0.929, 6.202], [3.692, 6.459, 6.202], [4.601, 14.752, 6.202], [4.601, 3.692, 6.202], [4.601, 9.222, 6.202], [1.838, 15.661, 6.202], [1.838, 4.601, 6.202], [1.838, 10.131, 6.202], [2.765, 13.825, 5.5], [2.765, 2.765, 5.5], [2.765, 8.295, 5.5], [0.0, 16.59, 5.506], [0.0, 5.53, 5.506], [0.0, 11.06, 5.506], [7.108, 15.354, 15.572], [6.913, 10.876, 15.571], [6.728, 7.06, 15.573], [6.923, 19.17, 15.57], [4.338, 15.013, 15.568], [4.168, 11.201, 15.573], [3.967, 6.716, 15.563], [4.138, 19.496, 15.574], [5.484, 17.221, 15.462], [5.834, 13.091, 15.475], [5.242, 8.987, 15.477], [5.582, 4.848, 15.488], [8.594, 17.283, 15.472], [8.254, 13.143, 15.487], [8.352, 8.927, 15.468], [8.0, 4.796, 15.477], [6.956, 17.252, 17.698], [6.956, 13.11, 17.756], [6.881, 8.957, 17.701], [6.881, 4.815, 17.757], [4.191, 17.254, 17.75], [4.194, 13.111, 17.705], [4.115, 8.959, 17.752], [4.112, 4.816, 17.705], [5.594, 15.185, 17.778], [5.538, 11.034, 17.776], [5.476, 6.885, 17.78], [5.535, 19.33, 17.773], [8.36, 15.18, 17.781], [8.302, 11.035, 17.773], [8.244, 6.89, 17.777], [8.299, 19.329, 17.776], [6.918, 15.14, 19.943], [6.918, 10.992, 19.943], [6.918, 6.845, 19.943], [6.918, 19.287, 19.943], [4.153, 15.14, 19.943], [4.153, 10.992, 19.943], [4.153, 6.845, 19.943], [4.153, 19.287, 19.943], [5.536, 17.214, 19.943], [5.536, 13.066, 19.943], [5.536, 8.918, 19.943], [5.536, 4.771, 19.943], [8.301, 17.214, 19.943], [8.301, 13.066, 19.943], [8.301, 8.918, 19.943], [8.301, 4.771, 19.943], [6.918, 17.214, 22.04], [6.918, 13.066, 22.04], [6.918, 8.918, 22.04], [6.918, 4.771, 22.04], [4.153, 17.214, 22.04], [4.153, 13.066, 22.04], [4.153, 8.918, 22.04], [4.153, 4.771, 22.04], [5.536, 15.14, 22.04], [5.536, 10.992, 22.04], [5.536, 6.845, 22.04], [5.536, 19.287, 22.04], [8.301, 15.14, 22.04], [8.301, 10.992, 22.04], [8.301, 6.845, 22.04], [8.301, 19.287, 22.04]]}, "work_of_adhesion_is_capped": "The calculated work to part is larger than the metal's own work of cohesion, so the work of adhesion is the latter. The work to part is the interface's, and a margin of under about 0.1 J/m² doesn't settle which would break first.", "run_times": ["search of a film's placings with PET-MAD (136 atoms): 83 s on 16 vCPUs (AMD EPYC).", "r²SCAN+rVV10 relaxation of a slab, 5 runs (64 to 136 atoms): 43 to 917 s each on 16 vCPUs (AMD EPYC, Intel Xeon)."]}